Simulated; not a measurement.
{"formula": "BiO2", "space_group": "Pnna", "property": "spin–orbit splittings at the band edges", "method": {"name": "r²SCAN with spin–orbit coupling", "program": "dft", "known_error": "In our tests on 11 semiconductors with no atom heavier than tellurium, r²SCAN's split-off energies were typically 5% under the measured ones (in Carrier and Wei, arXiv:cond-mat/0403409), while its gaps are usually too narrow, and its spin splittings have had only one test against measurement (Sakano et al., arXiv:1205.3005)."}, "notes": ["The bands, and so the gap, were made self-consistent with spin–orbit coupling, with no atom moved.", "The crystal has an inversion, which with time reversal keeps every level twofold, so no band's spins are split.", "Coordinates of k are in the reciprocal axes of the conventional cell.", "The remaining notes are on the crystal's structure and ground state.", "The gap in r²SCAN is typically 20 to 30% too narrow, by our tests."], "structure": {"cell": {"a": 5.805, "b": 12.079, "c": 5.096}, "sites": [["Bi", "4c", 0.25, 0, 0.2237], ["Bi", "4d", 0.6313, 0.25, 0.25], ["O", "8e", 0.0761, 0.0951, 0.9255], ["O", "8e", 0.1283, 0.6792, 0.0047]], "relaxed_in": "r²SCAN", "starting_structure": "a guess, made by putting other elements into another crystal's structure, and relaxing or resizing it with learned potentials"}, "values": {"r²SCAN_gap_without_the_coupling_eV": 1.56, "r²SCAN_gap_with_the_coupling_eV": 1.53, "valence_top_at": "zone-boundary point k = (0, 0.5, 0.5)", "conduction_bottom_at": "near k = (0, 0.12, 0)", "valence_spin_splitting_meV": 0, "valence_spin_splitting_coefficient_α_eV_Å": 0, "conduction_spin_splitting_meV": 0, "conduction_spin_splitting_coefficient_α_eV_Å": 0}, "measured": ["Measured on BiO2 (C2/c): optical gap 2.0 eV (at an unstated temperature).", "Measured on Bi2O4 (monoclinic, C2/c): optical gap 2.0 eV (powder, UV-Vis diffuse reflectance)."], "ground_state": {"method": "r²SCAN", "program": "dft", "energy_above_hull_meV_per_atom": 1, "magnetic_order": "none"}, "notes_on_the_results": {"notes": ["Without the coupling, neither edge is a threefold level that lies clear of the other bands, so no split-off energy is given."]}, "run_times": {"this_property": ["r²SCAN+SOC single point with band energies (24 atoms, 24 k-points, with a search for the band edges over many further k-points): 32 s on 16 vCPUs (AMD EPYC)."]}}